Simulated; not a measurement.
{"formula": "FeZrTaO6", "space_group": "P4_2nm", "property": "effective masses", "method": {"name": "r²SCAN+U without spin–orbit coupling or phonons, as the bare bands' conductivity masses, averaged over each edge's carriers at 300 K", "program": "The DFT code and BoltzTraP2 26.3.1"}, "notes": ["A carrier's mass is the harmonic mean over directions.", "The distance to the next band is the least at one k-point, among the states within 0.1 eV of the edge.", "The masses are averaged over magnetic domains.", "The moments are held in their order, which a real crystal may have lost at 300 K. Another order, even of nearly the same energy, can halve or double a heavy mass.", "These masses can depend strongly on the U, and with the same U two codes differed by a quarter in one of our tests. Real carriers in such a crystal may hop as small polarons, which are left out.", "The remaining notes are on the crystal's structure and ground state.", "In our tests on oxides, the gap in r²SCAN with a U missed measured ones by 0.5 eV on average, and was about as often too wide as too narrow.", "r²SCAN+U can choose the wrong magnetic order, or give one to a crystal that really has none."], "caution": "Some of these results are doubtful; see the notes after them.", "values": {"electron_mass_mₑ": 12, "electron_masses_by_direction_mₑ": {"in the ab plane": 17, "along c": 7.3}, "electron_density_of_states_mass_mₑ": 9.6, "effective_density_of_conduction_states_at_300_K_per_cm3": 7.5e+20, "distance_to_the_next_conduction_band_of_its_spin_eV": 0.0, "hole_mass_mₑ": 2.1, "hole_masses_by_direction_mₑ": {"in the ab plane": 2.0, "along c": 2.4}, "hole_density_of_states_mass_mₑ": 2.1, "effective_density_of_valence_states_at_300_K_per_cm3": 7.4e+19, "distance_to_the_next_valence_band_of_its_spin_eV": 0.18}, "structure": {"cell": {"a": 4.749, "c": 9.354}, "sites": [["Fe", "2a", 0, 0, 0], ["Zr", "2a", 0, 0, 0.3316], ["Ta", "2a", 0, 0, 0.666], ["O", "4c", 0.1894, 0.1894, 0.8307], ["O", "4c", 0.1964, 0.1964, 0.5092], ["O", "4c", 0.2026, 0.2026, 0.1631]], "relaxed_in": "r²SCAN+U (U = 2.5 eV on Fe)", "starting_structure": "a calculated one from the Alexandria database"}, "ground_state": {"method": "r²SCAN+U", "program": "dft", "energy_above_hull_meV_per_atom": 41, "magnetic_order": "antiferromagnetic"}, "notes_on_the_results": {"notes": ["The magnetic cell is twice as large as the crystal's primitive cell. That folds the bands, so the next band can be the same one, brought from another wavevector."], "on_the_method": {"known_error": "We have no test on magnets or on bands as narrow as its electrons', whose masses depend strongly on the functional and the U, and whose real carriers often hop as small polarons."}}, "run_times": {"this_property": ["r²SCAN+U single point with band energies, 8 runs (36 atoms, 96 k-points, spin-polarised): from 74 s (bands at 47 k-points) to 7.8 min (bands at 160 k-points) on 16 vCPUs, summing to 41 min.", "BoltzTraP2, band interpolation and Boltzmann transport (36 atoms, 24 bands, 451 irreducible k-points): 28 s on 4 vCPUs (AMD EPYC).", "Together these used 11 vCPU-hours."]}}